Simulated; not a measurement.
{"material": "TiPt₈ on ZnO(000-1)", "family": "contacts to zinc oxide and gallium oxide", "design": {"semiconductor": "ZnO", "face": "(000-1)", "contact": "TiPt8"}, "name": "TiPt₈ on ZnO(000-1)", "semiconductor": "ZnO", "semiconductor_face": "(000-1)", "contact": "TiPt8", "contact_structure": "relaxed from COD 1522696", "contact_space_group": "I4/mmm", "spin": "none, so any magnetic order is left out", "terminating_element": null, "segregated_element": null, "method": "Periodic cells of alternating semiconductor and contact, each with two interfaces and its own orientation of the contact, which takes the strain. The learned potential PET-MAD chose each cell's endings and arrangement. Our DFT code then relaxed all but the semiconductor's middle in r²SCAN (PAW, 480 eV). A barrier joins r²SCAN's Fermi level to the bulk's HSE06 band edges through the electrostatic potential in that middle, with spin–orbit coupling in the valence edge. It is the named face's, and the interface energy is the mean of that face's and the opposite one's. The interface energy is against the bulk semiconductor and the strained contact, whose strain energy is the learned potential's, at the chemical potentials given, which are in the middle of any range that is left free, and against the pure element for any added atoms. That with no reservoir has each cell at the potentials that favour it least, of those that the two crystals allow. A relaxation has settled once its forces are under 0.12 eV/Å and the next step promises under 0.03 eV, or once they are under 0.35 eV/Å and two steps have gained under 0.03 eV.", "check_against_measurements": {"summary": "This method failed its comparison with measurements on such contacts. Against published electron barriers of 28 contacts on ZnO and β-Ga₂O₃, it was 0.57 eV off (root mean square), and 0.28 eV too low on average. The difference between two contacts was 0.75 eV off, which is worse than the 0.25 eV of predicting none, as it makes barriers vary with the metal far more than measured ones do. Compounds and interface energies are unchecked. That comparison came before the search was made to favour stoichiometric faces, and a rerun of most of its cases was still worse than predicting none. The calculated gaps of ZnO and β-Ga₂O₃ are only 2.50 and 4.19 eV, against a measured 3.35 (as quoted in Allen's thesis, University of Canterbury, 2008) and 4.88 (as quoted by Mock et al., Physical Review B 96, 245205, 2017), so hole barriers are probably too low. So these values are this method's, and aren't known to be a real contact's.", "properties": {}}, "notes": ["on this polar face the barrier is rough, as the potential's slope in the semiconductor's middle is followed in a straight line to the face", "every interface is clean and at 0 K; the search lets the outer 3 to 4 Å of each crystal mix, which for a reactive metal can take up most or all of the contact, as that may be only 11 Å thick", "the search is short and can miss the lowest arrangement, and the barriers have no image lowering or band bending", "the k-mesh is shifted to leave out the zone's centre, so states at a band's very edge aren't sampled; a negative barrier means that the Fermi level lies in the band, and its size is rough", "VASP supplied the band edges' small steps from the k-mesh to the true extrema, and the spin–orbit shift", "in choosing the cells, any more or less O than a stoichiometric face has was priced at whichever end of the semiconductor's range of chemical potentials favours it least", "the search could add or remove outer atoms, so the element that meets the contact needn't be the one that usually ends this face"], "caution": "Some of these results are doubtful; see the notes after them.", "electron_barrier_eV": 0.62, "hole_barrier_eV": 1.88, "hse06_band_gap_eV": 2.5, "interface_energy_J_per_m2": 0.79, "interface_energy_with_no_reservoir_J_per_m2": 2.06, "values_are": "means over the cells", "cells_without_a_result": 0, "barrier_standard_error_eV": 0.81, "barrier_standard_error_is": "from these cells' scatter", "chemical_potentials_against_the_elements_eV": {"Zn": -1.64, "O": -1.64, "Ti": -2.2, "Pt": -0.28}, "cells": [{"contact_face": "(110)", "contact_strains_percent": [5.6, -0.7], "area_angstrom2": 72.7, "formula": "O72Pt62Ti11Zn71", "electron_barrier_eV": -0.19, "hole_barrier_eV": 2.69, "interface_energy_J_per_m2": 0.57, "rough_electron_barrier_at_the_opposite_face_eV": 0.4, "k_mesh": [4, 2, 1], "largest_force_eV_per_angstrom": 0.073, "relaxation_settled": true, "thickest_mixed_layer_angstrom": 0.3, "contact_atoms": 73, "contact_atoms_over_3.6_angstrom_from_the_semiconductors": 51, "structure_from_the_learned_potential": {"lattice_angstrom": [[-3.239, 5.61, 0.0], [-8.097, -8.415, 0.0], [-3.277, -4.894, 39.205]], "species": ["Pt", "Pt", "Pt", "Pt", "Pt", "Pt", "Ti", "Ti", "Ti", "Pt", "Pt", "Pt", "Pt", "Pt", "Pt", "Pt", "Pt", "Pt", "Zn", "Zn", "Zn", "Zn", "Zn", "Zn", "Ti", "Zn", "O", "O", "O", "O", "O", "O", "O", "O", "Zn", "Zn", "Zn", "Zn", "Zn", "Zn", "Zn", "Zn", "O", "O", "O", "O", "O", "O", "O", "O", "Zn", "Zn", "Zn", "Zn", "Zn", "Zn", "Zn", "Zn", "O", "O", "O", "O", "O", "O", "O", "O", "Zn", "Zn", "Zn", "Zn", "Zn", "Zn", "Zn", "Zn", "O", "O", "O", "O", "O", "O", "O", "O", "Zn", "Zn", "Zn", "Zn", "Zn", "Zn", "Zn", "Zn", "O", "O", "O", "O", "O", "O", "O", "O", "Zn", "Zn", "Zn", "Zn", "Zn", "Zn", "Zn", "Zn", "O", "O", "O", "O", "O", "O", "O", "O", "Zn", "Zn", "Zn", "Zn", "Zn", "Zn", "Zn", "Zn", "O", "O", "O", "O", "O", "O", "O", "O", "Zn", "Zn", "Zn", "Zn", "Zn", "Zn", "Zn", "Zn", "O", "O", "O", "O", "O", "O", "O", "O", "Zn", "Zn", "O", "Zn", "Zn", "Zn", "Zn", "Zn", "Zn", "O", "O", "O", "O", "O", "O", "Pt", "Ti", "O", "Ti", "Pt", "Ti", "Pt", "Ti", "Pt", "Pt", "Pt", "Pt", "Pt", "Pt", "Pt", "Pt", "Pt", "Pt", "Pt", "Pt", "Pt", "Pt", "Pt", "Pt", "Pt", "Pt", "Pt", "Pt", "Ti", "Ti", "Ti", "Pt", "Pt", "Pt", "Pt", "Pt", "Pt", "Pt", "Pt", "Pt", "Pt", "Pt", "Pt", "Pt", "Pt", "Pt", "Pt", "Pt", "Pt", "Pt", "Pt", "Pt", "Pt", "Pt", "Pt"], "cartesian_positions_angstrom": [[-10.403, -2.691, -14.952], [-4.755, -2.619, -14.953], [-4.996, 2.896, -14.942], [-7.455, -5.409, -14.939], [-2.068, 0.228, -14.928], [-7.7, 0.099, -14.92], [-2.207, 2.959, -14.931], [-7.555, -2.663, -14.886], [-4.878, 0.157, -14.86], [-3.355, -1.244, -13.095], [-3.763, 4.425, -13.043], [-6.42, 1.573, -13.039], [-8.984, -4.072, -13.063], [-6.078, -4.043, -13.042], [-8.682, -6.876, -13.012], [-9.084, -1.262, -13.034], [-6.181, -1.24, -13.038], [-3.486, 1.627, -12.977], [-4.923, 2.778, -11.046], [-7.984, -2.793, -10.979], [-4.855, -2.763, -10.978], [-1.618, 2.795, -10.956], [-6.526, -5.534, -10.874], [-3.283, -0.01, -10.838], [-3.227, 5.608, -10.763], [-6.507, 0.069, -10.794], [-3.216, -1.888, -10.144], [-9.835, -1.92, -10.106], [-8.137, -4.647, -10.132], [-6.487, -1.835, -10.128], [-4.902, -4.633, -10.129], [-4.832, 0.978, -10.113], [-3.165, 3.869, -10.08], [-1.498, 0.827, -10.052], [-3.24, -1.882, -8.173], [-8.1, -4.656, -8.166], [-6.471, -1.858, -8.158], [-4.867, -4.646, -8.158], [-4.866, 0.945, -8.145], [-3.235, 3.73, -8.067], [-9.701, -1.856, -8.074], [-1.621, 0.925, -8.035], [-6.484, -5.595, -7.527], [-3.248, -0.008, -7.522], [-9.706, -5.612, -7.514], [-11.319, -2.806, -7.488], [-6.49, 0.016, -7.528], [-8.091, -2.795, -7.518], [-4.856, 2.814, -7.511], [-4.859, -2.786, -7.515], [-8.087, -2.799, -5.531], [-6.484, 0.005, -5.547], [-4.867, 2.803, -5.526], [-6.474, -5.596, -5.538], [-4.86, -2.798, -5.538], [-3.252, -0.007, -5.533], [-9.708, -5.606, -5.517], [0.006, 0.001, -5.498], [-9.71, -1.859, -4.913], [-4.859, -4.667, -4.911], [-3.24, -1.869, -4.907], [-8.094, -4.667, -4.911], [-6.476, -1.86, -4.91], [-4.863, 0.935, -4.911], [-3.238, 3.736, -4.911], [-1.625, 0.934, -4.915], [-9.716, -1.87, -2.929], [-4.858, -4.675, -2.929], [-3.239, -1.87, -2.929], [-8.097, -4.675, -2.929], [-6.478, -1.87, -2.929], [-4.858, 0.935, -2.929], [-3.239, 3.74, -2.929], [-1.619, 0.935, -2.929], [-8.097, -2.805, -2.296], [-6.478, 0.0, -2.296], [-4.858, 2.805, -2.296], [-6.478, -5.61, -2.296], [-4.858, -2.805, -2.296], [-3.239, 0.0, -2.296], [-9.716, -5.61, -2.296], [0.0, 0.0, -2.296], [-8.097, -2.805, -0.316], [-6.478, 0.0, -0.316], [-4.858, 2.805, -0.316], [-6.478, -5.61, -0.316], [-4.858, -2.805, -0.316], [-3.239, 0.0, -0.316], [-9.716, -5.61, -0.316], [0.0, 0.0, -0.316], [-9.716, -1.87, 0.316], [-4.858, -4.675, 0.316], [-3.239, -1.87, 0.316], [-8.097, -4.675, 0.316], [-6.478, -1.87, 0.316], [-4.858, 0.935, 0.316], [-3.239, 3.74, 0.316], [-1.619, 0.935, 0.316], [-9.716, -1.87, 2.296], [-4.858, -4.675, 2.296], [-3.239, -1.87, 2.296], [-8.097, -4.675, 2.296], [-6.478, -1.87, 2.296], [-4.858, 0.935, 2.296], [-3.239, 3.74, 2.296], [-1.619, 0.935, 2.296], [-8.097, -2.805, 2.929], [-6.478, 0.0, 2.929], [-4.858, 2.805, 2.929], [-6.478, -5.61, 2.929], [-4.858, -2.805, 2.929], [-3.239, 0.0, 2.929], [-9.716, -5.61, 2.929], [0.0, 0.0, 2.929], [-8.109, -2.811, 4.895], [-6.464, 0.004, 4.899], [-4.833, 2.808, 4.897], [-6.487, -5.635, 4.899], [-4.86, -2.812, 4.883], [-3.232, 0.015, 4.894], [-9.745, -5.616, 4.907], [-0.01, -0.003, 4.906], [-9.725, -1.888, 5.568], [-4.866, -4.682, 5.504], [-3.233, -1.868, 5.493], [-8.11, -4.688, 5.516], [-6.48, -1.878, 5.509], [-4.846, 0.944, 5.548], [-3.24, 3.754, 5.606], [-1.619, 0.936, 5.585], [-3.206, -1.872, 7.429], [-4.876, -4.682, 7.459], [-6.47, -1.894, 7.463], [-8.138, -4.708, 7.468], [-1.62, 0.923, 7.561], [-4.824, 0.963, 7.52], [-3.262, 3.791, 7.595], [-9.733, -1.924, 7.545], [-6.479, -0.008, 8.042], [-6.498, -5.619, 8.078], [-4.828, -2.806, 8.089], [-4.878, 2.819, 8.182], [-0.018, 0.043, 8.307], [-8.066, -2.846, 8.132], [-3.245, -0.038, 8.171], [-1.639, 2.804, 8.196], [-6.443, 0.029, 9.971], [-4.57, -2.696, 10.005], [-9.552, -1.899, 10.609], [-6.509, -5.671, 10.01], [-3.334, -0.324, 10.113], [-1.75, 2.773, 10.147], [-5.061, 2.899, 10.182], [-7.97, -2.893, 10.083], [-0.018, 0.082, 10.35], [-4.822, 0.949, 10.562], [-4.878, -4.647, 10.507], [-3.359, 3.77, 10.66], [-6.341, -1.84, 10.596], [-8.13, -4.782, 10.782], [-1.876, 0.892, 10.819], [-3.344, -1.962, 12.15], [-4.858, -4.686, 12.422], [-6.479, -3.682, 12.502], [-5.916, -1.729, 12.482], [-5.566, 1.044, 12.587], [-2.548, 0.894, 12.624], [-2.768, 3.612, 12.692], [-8.181, -4.809, 12.738], [-8.692, -1.422, 12.604], [-8.043, -7.556, 13.021], [-4.184, -0.545, 14.335], [-3.918, -3.298, 14.504], [-1.462, -0.631, 14.545], [-1.494, 2.292, 14.622], [-6.836, -3.207, 14.574], [-7.013, -0.481, 14.496], [-4.262, 2.246, 14.623], [-9.587, -3.371, 14.623], [-6.687, -5.982, 14.728], [-5.634, 0.84, 16.528], [-8.28, -1.934, 16.556], [-2.959, 3.672, 16.581], [-5.234, -4.716, 16.597], [-8.04, -7.562, 16.574], [-2.594, -1.961, 16.594], [-5.389, -1.942, 16.586], [-8.139, -4.728, 16.646], [-2.815, 0.803, 16.606], [-6.781, -3.336, 18.478], [-9.519, -6.16, 18.463], [-4.108, -0.551, 18.491], [-3.965, -3.312, 18.512], [-6.66, -6.126, 18.464], [-1.28, -0.496, 18.488], [-6.905, -0.585, 18.472], [-9.637, -3.379, 18.466], [-4.238, 2.211, 18.484], [-5.454, -1.945, 20.357], [-8.157, -4.75, 20.326], [-2.754, 0.867, 20.352], [-8.31, -1.952, 20.384], [-2.911, 3.662, 20.384], [-5.613, 0.859, 20.402], [-5.306, -4.751, 20.393], [-7.996, -7.538, 20.386], [-2.589, -1.933, 20.401], [-6.964, -0.555, 22.359], [-9.671, -3.36, 22.351], [-4.249, 2.261, 22.364], [-6.65, -6.14, 22.359], [-1.247, -0.527, 22.357], [-3.96, -3.333, 22.37], [-6.822, -3.355, 22.404], [-9.498, -6.14, 22.419], [-4.1, -0.532, 22.411]]}, "structure_relaxed_in_r2scan": {"lattice_angstrom": [[-3.239, 5.61, 0.0], [-8.097, -8.415, 0.0], [-3.305, -4.888, 39.131]], "species": ["Pt", "Pt", "Pt", "Pt", "Pt", "Pt", "Ti", "Ti", "Ti", "Pt", "Pt", "Pt", "Pt", "Pt", "Pt", "Pt", "Pt", "Pt", "Zn", "Zn", "Zn", "Zn", "Zn", "Zn", "Ti", "Zn", "O", "O", "O", "O", "O", "O", "O", "O", "Zn", "Zn", "Zn", "Zn", "Zn", "Zn", "Zn", "Zn", "O", "O", "O", "O", "O", "O", "O", "O", "Zn", "Zn", "Zn", "Zn", "Zn", "Zn", "Zn", "Zn", "O", "O", "O", "O", "O", "O", "O", "O", "Zn", "Zn", "Zn", "Zn", "Zn", "Zn", "Zn", "Zn", "O", "O", "O", "O", "O", "O", "O", "O", "Zn", "Zn", "Zn", "Zn", "Zn", "Zn", "Zn", "Zn", "O", "O", "O", "O", "O", "O", "O", "O", "Zn", "Zn", "Zn", "Zn", "Zn", "Zn", "Zn", "Zn", "O", "O", "O", "O", "O", "O", "O", "O", "Zn", "Zn", "Zn", "Zn", "Zn", "Zn", "Zn", "Zn", "O", "O", "O", "O", "O", "O", "O", "O", "Zn", "Zn", "Zn", "Zn", "Zn", "Zn", "Zn", "Zn", "O", "O", "O", "O", "O", "O", "O", "O", "Zn", "Zn", "O", "Zn", "Zn", "Zn", "Zn", "Zn", "Zn", "O", "O", "O", "O", "O", "O", "Pt", "Ti", "O", "Ti", "Pt", "Ti", "Pt", "Ti", "Pt", "Pt", "Pt", "Pt", "Pt", "Pt", "Pt", "Pt", "Pt", "Pt", "Pt", "Pt", "Pt", "Pt", "Pt", "Pt", "Pt", "Pt", "Pt", "Pt", "Ti", "Ti", "Ti", "Pt", "Pt", "Pt", "Pt", "Pt", "Pt", "Pt", "Pt", "Pt", "Pt", "Pt", "Pt", "Pt", "Pt", "Pt", "Pt", "Pt", "Pt", "Pt", "Pt", "Pt", "Pt", "Pt", "Pt"], "cartesian_positions_angstrom": [[-10.395, -2.676, -14.94], [-4.713, -2.631, -14.958], [-4.967, 2.905, -14.936], [-7.409, -5.417, -14.95], [-2.048, 0.231, -14.92], [-7.684, 0.108, -14.935], [-2.184, 2.956, -14.928], [-7.521, -2.66, -14.903], [-4.842, 0.156, -14.856], [-3.315, -1.263, -13.106], [-3.746, 4.426, -13.046], [-6.414, 1.575, -13.064], [-8.925, -4.06, -13.099], [-6.022, -4.056, -13.069], [-8.65, -6.875, -13.05], [-9.063, -1.256, -13.061], [-6.153, -1.25, -13.065], [-3.473, 1.627, -12.979], [-4.945, 2.747, -11.068], [-8.016, -2.796, -11.004], [-4.88, -2.771, -10.987], [-1.608, 2.813, -11.033], [-6.526, -5.527, -10.907], [-3.306, -0.011, -10.858], [-3.251, 5.59, -10.756], [-6.523, 0.06, -10.838], [-3.229, -1.898, -10.157], [-9.875, -1.919, -10.102], [-8.143, -4.66, -10.14], [-6.516, -1.846, -10.136], [-4.907, -4.644, -10.127], [-4.851, 0.963, -10.102], [-3.162, 3.854, -10.082], [-1.516, 0.79, -10.055], [-3.246, -1.885, -8.194], [-8.108, -4.658, -8.188], [-6.479, -1.858, -8.179], [-4.871, -4.648, -8.171], [-4.875, 0.943, -8.15], [-3.238, 3.724, -8.085], [-9.709, -1.855, -8.09], [-1.626, 0.92, -8.05], [-6.493, -5.596, -7.524], [-3.254, -0.013, -7.519], [-9.71, -5.619, -7.509], [-11.324, -2.812, -7.48], [-6.498, 0.012, -7.52], [-8.1, -2.798, -7.518], [-4.863, 2.815, -7.508], [-4.866, -2.786, -7.516], [-8.091, -2.801, -5.539], [-6.489, 0.002, -5.548], [-4.87, 2.802, -5.531], [-6.478, -5.598, -5.544], [-4.864, -2.799, -5.546], [-3.255, -0.01, -5.537], [-9.711, -5.609, -5.524], [0.004, -0.002, -5.501], [-9.712, -1.86, -4.907], [-4.864, -4.668, -4.906], [-3.244, -1.871, -4.902], [-8.098, -4.67, -4.906], [-6.48, -1.864, -4.905], [-4.866, 0.933, -4.907], [-3.241, 3.732, -4.905], [-1.629, 0.931, -4.909], [-9.716, -1.87, -2.929], [-4.858, -4.675, -2.929], [-3.239, -1.87, -2.929], [-8.097, -4.675, -2.929], [-6.478, -1.87, -2.929], [-4.858, 0.935, -2.929], [-3.239, 3.74, -2.929], [-1.619, 0.935, -2.929], [-8.097, -2.805, -2.296], [-6.478, 0.0, -2.296], [-4.858, 2.805, -2.296], [-6.478, -5.61, -2.296], [-4.858, -2.805, -2.296], [-3.239, 0.0, -2.296], [-9.716, -5.61, -2.296], [0.0, 0.0, -2.296], [-8.097, -2.805, -0.316], [-6.478, 0.0, -0.316], [-4.858, 2.805, -0.316], [-6.478, -5.61, -0.316], [-4.858, -2.805, -0.316], [-3.239, 0.0, -0.316], [-9.716, -5.61, -0.316], [0.0, 0.0, -0.316], [-9.716, -1.87, 0.316], [-4.858, -4.675, 0.316], [-3.239, -1.87, 0.316], [-8.097, -4.675, 0.316], [-6.478, -1.87, 0.316], [-4.858, 0.935, 0.316], [-3.239, 3.74, 0.316], [-1.619, 0.935, 0.316], [-9.716, -1.87, 2.296], [-4.858, -4.675, 2.296], [-3.239, -1.87, 2.296], [-8.097, -4.675, 2.296], [-6.478, -1.87, 2.296], [-4.858, 0.935, 2.296], [-3.239, 3.74, 2.296], [-1.619, 0.935, 2.296], [-8.097, -2.805, 2.929], [-6.478, 0.0, 2.929], [-4.858, 2.805, 2.929], [-6.478, -5.61, 2.929], [-4.858, -2.805, 2.929], [-3.239, 0.0, 2.929], [-9.716, -5.61, 2.929], [0.0, 0.0, 2.929], [-8.104, -2.813, 4.899], [-6.462, 0.002, 4.906], [-4.834, 2.807, 4.904], [-6.48, -5.639, 4.903], [-4.857, -2.816, 4.886], [-3.233, 0.01, 4.899], [-9.746, -5.618, 4.912], [-0.006, -0.003, 4.91], [-9.719, -1.893, 5.57], [-4.861, -4.683, 5.511], [-3.234, -1.871, 5.498], [-8.107, -4.692, 5.503], [-6.474, -1.88, 5.511], [-4.844, 0.942, 5.553], [-3.242, 3.752, 5.602], [-1.62, 0.93, 5.578], [-3.21, -1.871, 7.443], [-4.864, -4.679, 7.475], [-6.451, -1.9, 7.473], [-8.126, -4.719, 7.459], [-1.62, 0.912, 7.562], [-4.821, 0.962, 7.536], [-3.264, 3.795, 7.602], [-9.719, -1.932, 7.555], [-6.472, -0.017, 8.044], [-6.488, -5.626, 8.073], [-4.818, -2.81, 8.128], [-4.878, 2.82, 8.188], [-0.013, 0.044, 8.306], [-8.05, -2.86, 8.12], [-3.243, -0.042, 8.188], [-1.637, 2.799, 8.161], [-6.437, 0.005, 9.983], [-4.557, -2.706, 10.059], [-9.52, -1.916, 10.594], [-6.509, -5.684, 10.01], [-3.324, -0.312, 10.143], [-1.747, 2.77, 10.113], [-5.045, 2.903, 10.196], [-7.943, -2.92, 10.075], [-0.01, 0.096, 10.374], [-4.836, 0.949, 10.586], [-4.87, -4.679, 10.518], [-3.336, 3.77, 10.638], [-6.328, -1.853, 10.618], [-8.142, -4.814, 10.767], [-1.871, 0.917, 10.818], [-3.325, -1.934, 12.142], [-4.902, -4.729, 12.434], [-6.507, -3.722, 12.423], [-5.944, -1.778, 12.539], [-5.64, 1.071, 12.579], [-2.51, 0.9, 12.65], [-2.725, 3.647, 12.68], [-8.196, -4.82, 12.741], [-8.697, -1.461, 12.615], [-8.037, -7.554, 13.058], [-4.206, -0.51, 14.308], [-3.979, -3.272, 14.487], [-1.495, -0.636, 14.533], [-1.503, 2.29, 14.63], [-6.857, -3.172, 14.602], [-7.021, -0.45, 14.507], [-4.273, 2.266, 14.583], [-9.577, -3.362, 14.645], [-6.683, -5.947, 14.73], [-5.626, 0.863, 16.513], [-8.297, -1.919, 16.564], [-2.965, 3.678, 16.556], [-5.23, -4.693, 16.579], [-8.054, -7.553, 16.555], [-2.621, -1.956, 16.57], [-5.394, -1.915, 16.578], [-8.147, -4.726, 16.645], [-2.829, 0.82, 16.579], [-6.78, -3.32, 18.458], [-9.526, -6.165, 18.442], [-4.104, -0.542, 18.463], [-3.959, -3.3, 18.487], [-6.639, -6.126, 18.427], [-1.29, -0.497, 18.456], [-6.892, -0.571, 18.444], [-9.644, -3.386, 18.441], [-4.239, 2.219, 18.454], [-5.454, -1.933, 20.32], [-8.146, -4.75, 20.268], [-2.756, 0.871, 20.31], [-8.302, -1.951, 20.335], [-2.901, 3.656, 20.348], [-5.61, 0.863, 20.364], [-5.31, -4.734, 20.345], [-7.995, -7.532, 20.332], [-2.599, -1.918, 20.364], [-6.962, -0.549, 22.302], [-9.651, -3.363, 22.29], [-4.24, 2.255, 22.302], [-6.648, -6.129, 22.294], [-1.254, -0.504, 22.29], [-3.974, -3.318, 22.304], [-6.826, -3.344, 22.338], [-9.483, -6.131, 22.346], [-4.11, -0.524, 22.356]]}}, {"contact_face": "(211)", "contact_strains_percent": [5.8, 2.1], "area_angstrom2": 54.5, "formula": "O54Pt41Ti10Zn54", "electron_barrier_eV": 1.42, "hole_barrier_eV": 1.08, "interface_energy_J_per_m2": 1.01, "rough_electron_barrier_at_the_opposite_face_eV": -1.43, "k_mesh": [4, 4, 1], "largest_force_eV_per_angstrom": 0.109, "relaxation_settled": true, "thickest_mixed_layer_angstrom": 1.6, "contact_atoms": 51, "contact_atoms_over_3.6_angstrom_from_the_semiconductors": 30, "structure_from_the_learned_potential": {"lattice_angstrom": [[-6.478, 0.0, 0.0], [-1.619, -8.415, 0.0], [-0.61, -2.232, 39.385]], "species": ["Ti", "Pt", "Pt", "Pt", "Pt", "Pt", "Pt", "Pt", "Pt", "Ti", "Pt", "Pt", "Ti", "Ti", "Zn", "O", "Zn", "Zn", "Zn", "O", "O", "O", "O", "O", "Zn", "Zn", "Zn", "Zn", "O", "Zn", "O", "O", "O", "O", "O", "Zn", "Zn", "Zn", "Zn", "Zn", "Zn", "Zn", "Zn", "Zn", "O", "O", "O", "O", "O", "O", "Zn", "Zn", "Zn", "Zn", "Zn", "Zn", "O", "O", "O", "O", "O", "O", "Zn", "Zn", "Zn", "Zn", "Zn", "Zn", "O", "O", "O", "O", "O", "O", "Zn", "Zn", "Zn", "Zn", "Zn", "Zn", "O", "O", "O", "O", "O", "O", "Zn", "Zn", "Zn", "Zn", "Zn", "Zn", "O", "O", "O", "O", "O", "O", "Zn", "Zn", "Zn", "Zn", "Zn", "Zn", "O", "O", "O", "O", "O", "O", "Zn", "Zn", "Zn", "O", "O", "O", "O", "O", "Zn", "O", "Ti", "Ti", "Zn", "Ti", "Zn", "Pt", "Pt", "Pt", "Pt", "Pt", "Pt", "Pt", "Pt", "Pt", "Ti", "Pt", "Pt", "Pt", "Pt", "Pt", "Pt", "Pt", "Ti", "Pt", "Pt", "Pt", "Pt", "Pt", "Pt", "Pt", "Pt", "Ti", "Pt", "Pt", "Pt", "Pt", "Pt", "Pt", "Pt"], "cartesian_positions_angstrom": [[-5.715, -1.33, -15.589], [-6.765, -7.004, -15.574], [-6.204, -4.042, -15.594], [-2.878, -7.901, -14.768], [-1.751, -2.293, -14.637], [-2.231, -5.003, -14.778], [-4.38, -3.026, -13.603], [-3.725, -0.2, -13.534], [-4.918, -5.808, -13.613], [-6.828, -3.987, -13.155], [-6.435, -1.159, -12.933], [-7.534, -6.699, -12.917], [-3.362, -7.423, -12.275], [-2.434, -2.038, -12.101], [-2.959, -4.844, -12.36], [-1.582, -3.668, -11.542], [-5.973, -5.819, -11.151], [-5.078, -2.64, -11.125], [-6.332, 0.146, -10.72], [-3.423, -7.57, -10.382], [-3.269, -1.884, -10.326], [-5.651, -4.282, -10.024], [-6.327, -1.604, -9.866], [-6.448, -7.304, -9.883], [-0.883, -3.274, -9.76], [-3.735, -0.042, -10.938], [-4.946, -4.597, -8.231], [-6.292, -1.666, -7.923], [-1.546, -2.866, -7.826], [-6.447, -7.429, -7.973], [-3.205, -0.049, -7.571], [-3.376, -5.627, -7.615], [-6.453, -5.569, -7.385], [-4.76, -2.774, -7.485], [-1.697, -8.235, -7.464], [-3.309, -7.475, -8.357], [-1.683, -4.806, -7.626], [-3.23, -1.868, -8.312], [-6.451, -5.624, -5.401], [-4.814, -2.791, -5.51], [-3.223, -0.021, -5.576], [-3.328, -5.642, -5.544], [-1.596, -2.785, -5.516], [-0.029, 0.054, -5.479], [-1.669, -4.672, -5.019], [-6.468, -1.857, -4.974], [-6.456, -7.508, -4.924], [-4.858, -4.643, -4.903], [-3.19, -1.87, -4.941], [-3.276, -7.465, -4.914], [-1.619, -4.675, -2.929], [-6.478, -1.87, -2.929], [-6.478, -7.48, -2.929], [-4.858, -4.675, -2.929], [-3.239, -1.87, -2.929], [-3.239, -7.48, -2.929], [-6.478, -5.61, -2.296], [-4.858, -2.805, -2.296], [-3.239, 0.0, -2.296], [-3.239, -5.61, -2.296], [-1.619, -2.805, -2.296], [0.0, 0.0, -2.296], [-6.478, -5.61, -0.316], [-4.858, -2.805, -0.316], [-3.239, 0.0, -0.316], [-3.239, -5.61, -0.316], [-1.619, -2.805, -0.316], [0.0, 0.0, -0.316], [-1.619, -4.675, 0.316], [-6.478, -1.87, 0.316], [-6.478, -7.48, 0.316], [-4.858, -4.675, 0.316], [-3.239, -1.87, 0.316], [-3.239, -7.48, 0.316], [-1.619, -4.675, 2.296], [-6.478, -1.87, 2.296], [-6.478, -7.48, 2.296], [-4.858, -4.675, 2.296], [-3.239, -1.87, 2.296], [-3.239, -7.48, 2.296], [-6.478, -5.61, 2.929], [-4.858, -2.805, 2.929], [-3.239, 0.0, 2.929], [-3.239, -5.61, 2.929], [-1.619, -2.805, 2.929], [0.0, 0.0, 2.929], [-6.433, -5.595, 4.871], [-4.887, -2.75, 4.934], [-3.2, -0.004, 4.915], [-3.22, -5.677, 4.911], [-1.64, -2.798, 4.906], [-0.062, -0.034, 4.941], [-1.598, -4.693, 5.456], [-6.53, -1.884, 5.607], [-6.491, -7.485, 5.412], [-4.817, -4.663, 5.442], [-3.236, -1.856, 5.554], [-3.253, -7.492, 5.684], [-1.51, -4.724, 7.382], [-4.71, -4.55, 7.386], [-6.488, -7.44, 7.322], [-3.258, -1.863, 7.56], [-3.254, -7.496, 7.773], [-6.586, -1.955, 7.667], [-4.887, -2.767, 8.069], [0.078, -0.015, 8.162], [-6.338, -5.594, 8.003], [-3.161, -5.547, 8.152], [-1.759, -2.959, 8.279], [-3.388, -0.004, 8.262], [-2.712, -4.168, 9.633], [-5.658, -5.445, 9.778], [-4.938, -0.262, 9.554], [-4.362, -4.378, 10.592], [-5.799, -1.365, 10.906], [-6.341, -7.044, 10.713], [-1.339, -4.714, 11.03], [-2.53, -7.402, 11.835], [-5.091, -3.052, 11.639], [-2.064, -1.69, 12.005], [-7.47, -6.327, 11.887], [-0.438, -0.747, 12.2], [-1.299, -3.619, 12.642], [-3.198, -1.589, 13.497], [-4.155, -6.954, 13.357], [-3.8, -4.297, 13.573], [-5.731, -2.352, 14.003], [-6.591, -8.103, 14.032], [-6.288, -5.342, 13.994], [-1.239, -0.478, 14.916], [-2.254, -6.074, 15.005], [-1.796, -3.252, 15.091], [-3.752, -1.449, 15.971], [-4.802, -6.935, 15.914], [-4.275, -4.187, 16.025], [-6.271, -2.301, 16.787], [-7.359, -7.84, 16.758], [-6.731, -5.093, 16.77], [-2.99, -5.897, 17.672], [-2.413, -3.143, 17.732], [-1.858, -0.26, 17.709], [-4.944, -4.047, 18.552], [-5.477, -6.801, 18.516], [-4.435, -1.112, 18.623], [-1.012, -4.888, 19.409], [-0.471, -2.019, 19.42], [-1.486, -7.683, 19.396], [-4.219, -8.483, 20.326], [-3.623, -5.725, 20.308], [-3.104, -2.859, 20.362], [-6.132, -6.633, 21.113], [-5.091, -0.959, 21.204], [-5.657, -3.707, 21.248], [-2.221, -7.476, 21.972], [-1.704, -4.587, 22.045], [-1.088, -1.849, 22.028], [-3.87, -2.667, 23.016], [-4.867, -8.316, 22.971], [-4.305, -5.448, 22.98]]}, "structure_relaxed_in_r2scan": {"lattice_angstrom": [[-6.478, 0.0, 0.0], [-1.619, -8.415, 0.0], [-0.622, -2.187, 39.364]], "species": ["Ti", "Pt", "Pt", "Pt", "Pt", "Pt", "Pt", "Pt", "Pt", "Ti", "Pt", "Pt", "Ti", "Ti", "Zn", "O", "Zn", "Zn", "Zn", "O", "O", "O", "O", "O", "Zn", "Zn", "Zn", "Zn", "O", "Zn", "O", "O", "O", "O", "O", "Zn", "Zn", "Zn", "Zn", "Zn", "Zn", "Zn", "Zn", "Zn", "O", "O", "O", "O", "O", "O", "Zn", "Zn", "Zn", "Zn", "Zn", "Zn", "O", "O", "O", "O", "O", "O", "Zn", "Zn", "Zn", "Zn", "Zn", "Zn", "O", "O", "O", "O", "O", "O", "Zn", "Zn", "Zn", "Zn", "Zn", "Zn", "O", "O", "O", "O", "O", "O", "Zn", "Zn", "Zn", "Zn", "Zn", "Zn", "O", "O", "O", "O", "O", "O", "Zn", "Zn", "Zn", "Zn", "Zn", "Zn", "O", "O", "O", "O", "O", "O", "Zn", "Zn", "Zn", "O", "O", "O", "O", "O", "Zn", "O", "Ti", "Ti", "Zn", "Ti", "Zn", "Pt", "Pt", "Pt", "Pt", "Pt", "Pt", "Pt", "Pt", "Pt", "Ti", "Pt", "Pt", "Pt", "Pt", "Pt", "Pt", "Pt", "Ti", "Pt", "Pt", "Pt", "Pt", "Pt", "Pt", "Pt", "Pt", "Ti", "Pt", "Pt", "Pt", "Pt", "Pt", "Pt", "Pt"], "cartesian_positions_angstrom": [[-5.73, -1.33, -15.609], [-6.771, -7.035, -15.584], [-6.179, -4.046, -15.572], [-2.92, -7.918, -14.79], [-1.794, -2.336, -14.621], [-2.198, -5.057, -14.804], [-4.434, -2.998, -13.609], [-3.723, -0.186, -13.557], [-4.942, -5.813, -13.635], [-6.852, -3.96, -13.164], [-6.484, -1.147, -12.932], [-7.564, -6.733, -12.924], [-3.359, -7.437, -12.278], [-2.455, -2.035, -12.135], [-2.982, -4.817, -12.423], [-1.571, -3.66, -11.552], [-5.983, -5.823, -11.183], [-5.062, -2.628, -11.135], [-6.344, 0.119, -10.715], [-3.408, -7.499, -10.384], [-3.248, -1.876, -10.33], [-5.645, -4.289, -10.045], [-6.272, -1.607, -9.831], [-6.447, -7.307, -9.912], [-0.867, -3.238, -9.79], [-3.734, -0.042, -10.962], [-4.939, -4.596, -8.256], [-6.281, -1.67, -7.896], [-1.539, -2.861, -7.822], [-6.439, -7.428, -7.998], [-3.198, -0.054, -7.574], [-3.376, -5.628, -7.616], [-6.447, -5.568, -7.393], [-4.743, -2.783, -7.472], [-1.694, -8.223, -7.462], [-3.307, -7.475, -8.372], [-1.678, -4.807, -7.672], [-3.231, -1.872, -8.328], [-6.454, -5.621, -5.417], [-4.81, -2.796, -5.508], [-3.222, -0.023, -5.587], [-3.329, -5.643, -5.561], [-1.598, -2.786, -5.542], [-0.031, 0.059, -5.486], [-1.669, -4.675, -5.0], [-6.469, -1.857, -4.961], [-6.455, -7.507, -4.912], [-4.858, -4.649, -4.89], [-3.188, -1.87, -4.923], [-3.279, -7.465, -4.9], [-1.619, -4.675, -2.929], [-6.478, -1.87, -2.929], [-6.478, -7.48, -2.929], [-4.858, -4.675, -2.929], [-3.239, -1.87, -2.929], [-3.239, -7.48, -2.929], [-6.478, -5.61, -2.296], [-4.858, -2.805, -2.296], [-3.239, 0.0, -2.296], [-3.239, -5.61, -2.296], [-1.619, -2.805, -2.296], [0.0, 0.0, -2.296], [-6.478, -5.61, -0.316], [-4.858, -2.805, -0.316], [-3.239, 0.0, -0.316], [-3.239, -5.61, -0.316], [-1.619, -2.805, -0.316], [0.0, 0.0, -0.316], [-1.619, -4.675, 0.316], [-6.478, -1.87, 0.316], [-6.478, -7.48, 0.316], [-4.858, -4.675, 0.316], [-3.239, -1.87, 0.316], [-3.239, -7.48, 0.316], [-1.619, -4.675, 2.296], [-6.478, -1.87, 2.296], [-6.478, -7.48, 2.296], [-4.858, -4.675, 2.296], [-3.239, -1.87, 2.296], [-3.239, -7.48, 2.296], [-6.478, -5.61, 2.929], [-4.858, -2.805, 2.929], [-3.239, 0.0, 2.929], [-3.239, -5.61, 2.929], [-1.619, -2.805, 2.929], [0.0, 0.0, 2.929], [-6.427, -5.594, 4.876], [-4.887, -2.747, 4.947], [-3.195, -0.001, 4.924], [-3.214, -5.676, 4.919], [-1.637, -2.795, 4.911], [-0.058, -0.03, 4.953], [-1.592, -4.691, 5.448], [-6.53, -1.882, 5.601], [-6.486, -7.484, 5.411], [-4.811, -4.662, 5.436], [-3.233, -1.856, 5.544], [-3.251, -7.49, 5.684], [-1.492, -4.721, 7.38], [-4.693, -4.558, 7.39], [-6.479, -7.431, 7.331], [-3.25, -1.861, 7.562], [-3.245, -7.496, 7.803], [-6.585, -1.948, 7.686], [-4.884, -2.765, 8.029], [0.092, -0.013, 8.16], [-6.325, -5.585, 7.999], [-3.141, -5.547, 8.142], [-1.754, -2.96, 8.269], [-3.379, -0.008, 8.258], [-2.691, -4.18, 9.65], [-5.67, -5.414, 9.791], [-4.918, -0.271, 9.576], [-4.355, -4.343, 10.567], [-5.81, -1.393, 10.877], [-6.282, -7.046, 10.702], [-1.291, -4.72, 11.002], [-2.461, -7.438, 11.746], [-5.104, -3.072, 11.686], [-2.09, -1.704, 11.982], [-7.435, -6.348, 11.865], [-0.46, -0.77, 12.16], [-1.316, -3.658, 12.668], [-3.181, -1.6, 13.512], [-4.194, -6.967, 13.431], [-3.817, -4.332, 13.591], [-5.754, -2.363, 14.006], [-6.604, -8.138, 14.054], [-6.322, -5.388, 14.003], [-1.221, -0.459, 14.889], [-2.26, -6.108, 15.03], [-1.784, -3.266, 15.089], [-3.776, -1.462, 15.954], [-4.843, -6.932, 15.95], [-4.274, -4.186, 16.051], [-6.284, -2.299, 16.795], [-7.383, -7.858, 16.774], [-6.74, -5.107, 16.782], [-3.02, -5.907, 17.676], [-2.415, -3.145, 17.718], [-1.871, -0.262, 17.684], [-4.964, -4.042, 18.551], [-5.481, -6.799, 18.536], [-4.436, -1.116, 18.614], [-1.028, -4.878, 19.419], [-0.477, -2.006, 19.414], [-1.482, -7.676, 19.395], [-4.235, -8.483, 20.315], [-3.64, -5.708, 20.3], [-3.114, -2.85, 20.338], [-6.142, -6.617, 21.11], [-5.1, -0.96, 21.172], [-5.675, -3.712, 21.25], [-2.215, -7.459, 21.948], [-1.732, -4.561, 22.05], [-1.089, -1.817, 22.006], [-3.904, -2.647, 22.994], [-4.899, -8.288, 22.943], [-4.308, -5.449, 22.947]]}}], "notes_on_the_results": {"notes": ["at electron barriers under 0.37 eV the Fermi level is inside r²SCAN's own conduction band, whose electrons may hold the barrier up", "in 1 of its 2 cells the two crystals have mixed, so the interface isn't abrupt: the barrier there is that of the mixed layer found, and not of the contact's own crystal and face, and the interface energy includes the heat of that reaction, as far as this thin cell and short search let it go", "the search could add or remove atoms at the chemical potentials given, as if from a reservoir, and the interface energy includes what that gained; had the two crystals been their only source, with pure elements left over, the same cells would give 2.06 J/m², or less if those elements reacted in turn"]}, "run_times": ["structure search with the learned potential PET-MAD, 2 runs (159 to 216 atoms): 514 to 1,030 s each on 16 vCPUs (AMD EPYC).", "r²SCAN relaxation in our DFT code, 2 runs (159 to 216 atoms): 160 to 403 s each on 16 vCPUs (Intel Xeon).", "r²SCAN single point in our DFT code (216 atoms): 1,543 s on 16 vCPUs (Intel Xeon).", "r²SCAN single point in our DFT code (159 atoms): 219 s on 16 vCPUs (Intel Xeon)."]}